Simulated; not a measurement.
{"material": "amorphous SiO₂/largely crystalline HfO₂ with an oxide layer of Cs", "family": "dipole layers between amorphous silica and largely crystalline hafnia", "design": {"dopant": "Cs", "codopant": null, "share": 50}, "added_cations_1e14_per_cm2": {"Cs": 7.26}, "method": "Learned potentials made this structure. NEP89 quenched the two films, and PET-MAD relaxed them, and then, with every mass set to 25 u, melted the middle of the stack at 5000 K, held it at 3200 K for 4.5 ps, cooled it to 1400 K in 9 ps and then to 100 K, and relaxed it. r²SCAN at 500 eV (PAW, Γ point, dipole correction) then relaxed it for up to 12 steps, towards 0.12 eV/Å. Atoms tagged 0 stayed where the potentials put them, and those tagged 2 moved as one body. The undoped stacks' and crystalline oxides' values were calculated beforehand in the DFT code, with the same PAW files. A threshold shift is the vacuum step of a blank, which is the same stack with a layer of HfO₂, less this stack's.", "check_against_measurements": "This method missed its check: for six elements, differences between mean shifts were 0.32 V off, where 0.25 was allowed and predicting no change gives 0.44. That supports a large change's direction, and not its size. The other quantities are unchecked. No measured shift was compared for Cs.", "limits": "There is no silicon channel, gate metal or fixed charge, and the layer was put at the interface by hand. The potentials have no explicit long-range electrostatics. PET-MAD's energies favour large dipoles more than r²SCAN's do, so it probably exaggerates differences between layers. The slab's free faces can set its gap. The melt's height is fixed by an assumed volume for each oxide, which the added thickness mostly repeats.", "note": "This is one small glass. Its step scatters from glass to glass by 0.6 to 1.2 V, depending on the layer, so only the mean of many is a prediction. A state's shares are as the DFT code divides it among the atoms, and another division would give other shares.", "zero_of_the_shifts": "The blank only adds HfO₂ to HfO₂, which should shift nothing, yet its vacuum step lies 0.26 ± 0.05 V from that of the stack with no layer, for an unknown cause. So the zero of these shifts is unsure by about that much, and those from the blank were mostly more negative than the measured ones.", "threshold_shift_of_all_cells_V": {"mean": -2.41, "standard_error": 0.131, "cells": 118, "mean_from_the_stack_with_no_layer": -2.133}, "r2SCAN": {"vacuum_step_hafnia_less_silica_eV": 0.838, "slab_gap_eV": 3.136, "highest_filled_state_shares": {"O": 0.95, "Si": 0.0, "Hf": 0.05, "Cs": 0.01}, "lowest_empty_state_shares": {"O": 0.46, "Si": 0.08, "Hf": 0.02, "Cs": 0.43}, "threshold_shift_V": -2.46, "largest_force_left_eV_per_angstrom": 0.058, "dopants": {"Cs": {"effective_coordination_number": 5.04, "oxygen_bond_angstrom": 3.055, "share_of_its_oxygens_on_Si": 0.59, "share_of_its_oxygens_on_Hf": 0.41}}, "Si_O_Si_bridges": 46, "oxygens_on_one_Si": 4, "O_O_bonds": 0}, "structure_from_the_learned_potentials": {"cell_angstrom": [10.5, 10.5, 30.0], "elements": "O Si O Si O O O Si Si Si Si O O O O O O O Si O O O O O O O O Si Si O O O Si Si Si Si O O O O O Si O Si Si O O Si O O O Si Si Si O O Si O O O O O O O O O O Si Si O O Si O O O O Hf O Hf O Hf O O O O O O O Hf O O O O Hf O Hf Hf Hf Hf Hf O O O O O O O O Hf Hf O O O O O O O O Hf Hf O O Hf O Hf O O Hf O Hf O Hf O O Hf O Hf O Hf Hf O Hf O O Cs O Cs Cs O Cs Cs Cs O Cs O Cs", "tags": "111000110111011110001100110111010010110011110001111000000001000001000001122112111111121221121221221122221211112111222112122222222112112122121122111111111111", "positions_angstrom": [[9.279, 3.317, 11.668], [3.571, 7.184, 12.171], [6.983, 2.037, 11.993], [8.991, 2.382, 6.19], [5.299, 9.043, 7.089], [9.316, 6.219, 5.104], [1.192, 0.938, 13.752], [8.57, 1.858, 11.515], [4.609, 7.704, 7.672], [1.956, 2.778, 10.818], [3.676, 4.125, 12.818], [1.844, 9.88, 9.652], [9.418, 9.768, 7.451], [8.475, 1.285, 9.981], [7.104, 4.56, 11.502], [4.197, 5.282, 9.413], [6.778, 5.862, 9.409], [3.86, 3.095, 7.977], [1.38, 1.75, 6.548], [6.755, 5.609, 5.096], [4.763, 3.582, 11.664], [4.846, 7.766, 9.237], [10.026, 8.776, 5.102], [5.055, 3.831, 5.837], [6.37, 2.738, 9.578], [9.271, 0.786, 12.493], [8.08, 2.36, 7.543], [5.32, 6.346, 9.894], [8.728, 4.855, 11.432], [3.186, 5.687, 12.734], [10.437, 7.407, 7.301], [0.73, 1.714, 11.123], [5.292, 5.45, 5.77], [2.692, 6.386, 6.12], [2.578, 0.705, 9.17], [8.342, 5.941, 8.729], [5.037, 6.757, 11.436], [9.223, 5.267, 9.882], [0.071, 2.704, 6.462], [8.96, 0.892, 5.485], [1.997, 3.925, 9.635], [0.448, 0.659, 12.412], [2.305, 3.389, 12.261], [1.215, 8.783, 10.636], [9.948, 10.167, 5.953], [8.339, 5.241, 7.288], [8.464, 3.611, 5.27], [7.381, 1.665, 8.824], [0.634, 9.587, 11.919], [2.307, 7.657, 11.104], [9.131, 5.898, 12.52], [4.161, 2.634, 6.455], [5.199, 0.071, 7.604], [8.218, 5.172, 5.67], [0.951, 0.298, 5.95], [2.693, 2.35, 5.783], [10.4, 7.28, 5.67], [2.547, 5.174, 7.214], [3.906, 0.121, 8.582], [10.379, 8.349, 9.743], [8.208, 7.57, 8.57], [5.4, 6.366, 7.136], [3.919, 6.022, 5.086], [6.625, 0.3, 8.311], [1.715, 1.569, 8.112], [3.078, 1.671, 10.371], [4.995, 1.237, 6.478], [9.597, 8.398, 8.301], [3.162, 4.442, 8.541], [3.12, 7.67, 7.014], [1.366, 6.71, 5.269], [6.232, 3.252, 11.132], [5.32, 6.261, 21.246], [1.828, 9.786, 24.909], [1.829, 6.288, 24.914], [8.162, 6.376, 20.6], [4.074, 4.577, 20.785], [1.826, 2.786, 24.91], [6.617, 9.873, 19.636], [0.063, 9.987, 20.88], [3.894, 0.96, 20.806], [2.679, 7.778, 19.082], [2.9, 2.812, 21.161], [10.336, 1.62, 19.0], [5.207, 0.994, 19.217], [4.233, 4.539, 22.9], [1.549, 9.829, 17.383], [9.482, 4.544, 22.899], [2.979, 8.037, 24.485], [5.382, 9.81, 21.293], [0.162, 7.888, 19.28], [9.486, 8.036, 22.9], [2.918, 9.651, 20.843], [2.975, 1.037, 24.482], [6.754, 1.039, 23.097], [1.437, 6.269, 19.675], [0.393, 9.786, 23.38], [5.644, 6.288, 23.384], [4.153, 7.96, 20.689], [9.121, 8.178, 20.576], [9.479, 1.043, 22.897], [1.508, 4.539, 23.095], [9.519, 9.79, 24.848], [9.517, 2.791, 24.85], [8.097, 3.09, 20.453], [9.521, 6.288, 24.856], [8.029, 9.902, 21.151], [10.183, 4.494, 19.093], [1.519, 9.547, 19.257], [9.196, 3.005, 18.021], [6.758, 4.54, 23.094], [4.11, 3.658, 14.249], [8.057, 8.638, 18.952], [2.352, 4.493, 19.2], [4.229, 1.038, 22.9], [7.08, 6.288, 24.913], [4.27, 9.789, 24.858], [5.118, 4.234, 19.14], [6.345, 2.691, 19.391], [8.224, 1.039, 24.482], [2.851, 6.261, 21.049], [4.27, 6.286, 24.853], [8.229, 8.037, 24.484], [1.513, 8.038, 23.094], [2.975, 4.536, 24.484], [7.077, 2.79, 24.911], [6.76, 8.037, 23.096], [5.64, 2.789, 23.384], [7.079, 9.787, 24.91], [9.204, 1.06, 20.71], [2.38, 1.11, 19.357], [5.641, 9.787, 23.385], [7.815, 1.027, 19.087], [0.072, 2.78, 21.299], [0.39, 2.789, 23.381], [9.898, 3.025, 16.295], [8.227, 4.539, 24.483], [1.504, 1.038, 23.093], [1.423, 2.8, 19.812], [0.392, 6.289, 23.384], [5.43, 2.746, 21.268], [9.15, 4.753, 20.891], [4.235, 8.044, 22.903], [4.267, 2.788, 24.852], [6.745, 6.32, 17.988], [3.813, 8.265, 13.274], [2.394, 1.982, 16.24], [0.554, 4.809, 14.269], [0.202, 6.148, 21.266], [9.633, 10.207, 16.142], [4.104, 0.515, 12.923], [3.628, 8.276, 16.286], [7.293, 3.391, 17.706], [7.86, 8.432, 11.783], [5.287, 8.442, 19.101], [7.03, 3.827, 14.773]]}, "structure_after_r2SCAN": {"cell_angstrom": [10.5, 10.5, 30.0], "elements": "O Si O Si O O O Si Si Si Si O O O O O O O Si O O O O O O O O Si Si O O O Si Si Si Si O O O O O Si O Si Si O O Si O O O Si Si Si O O Si O O O O O O O O O O Si Si O O Si O O O O Hf O Hf O Hf O O O O O O O Hf O O O O Hf O Hf Hf Hf Hf Hf O O O O O O O O Hf Hf O O O O O O O O Hf Hf O O Hf O Hf O O Hf O Hf O Hf O O Hf O Hf O Hf Hf O Hf O O Cs O Cs Cs O Cs Cs Cs O Cs O Cs", "tags": "111000110111011110001100110111010010110011110001111000000001000001000001122112111111121221121221221122221211112111222112122222222112112122121122111111111111", "positions_angstrom": [[9.268, 3.333, 11.663], [3.578, 7.218, 12.136], [6.972, 2.046, 11.976], [8.991, 2.382, 6.19], [5.299, 9.043, 7.089], [9.316, 6.219, 5.104], [1.214, 0.977, 13.706], [8.562, 1.877, 11.517], [4.609, 7.704, 7.672], [1.946, 2.782, 10.813], [3.666, 4.162, 12.762], [1.815, 9.88, 9.603], [9.418, 9.768, 7.451], [8.474, 1.294, 9.98], [7.095, 4.564, 11.459], [4.194, 5.304, 9.388], [6.774, 5.868, 9.388], [3.86, 3.095, 7.977], [1.38, 1.75, 6.548], [6.755, 5.609, 5.096], [4.739, 3.608, 11.592], [4.848, 7.772, 9.232], [10.026, 8.776, 5.102], [5.055, 3.831, 5.837], [6.356, 2.73, 9.56], [9.269, 0.8, 12.481], [8.08, 2.36, 7.543], [5.324, 6.352, 9.89], [8.717, 4.865, 11.42], [3.171, 5.717, 12.652], [10.437, 7.407, 7.301], [0.706, 1.732, 11.084], [5.292, 5.45, 5.77], [2.692, 6.386, 6.12], [2.576, 0.705, 9.174], [8.342, 5.941, 8.729], [5.056, 6.771, 11.424], [9.224, 5.257, 9.867], [0.071, 2.704, 6.462], [8.96, 0.892, 5.485], [1.998, 3.922, 9.618], [0.446, 0.685, 12.389], [2.284, 3.42, 12.24], [1.214, 8.8, 10.62], [9.948, 10.167, 5.953], [8.339, 5.241, 7.288], [8.464, 3.611, 5.27], [7.379, 1.667, 8.827], [0.63, 9.614, 11.888], [2.313, 7.682, 11.067], [9.094, 5.941, 12.481], [4.161, 2.634, 6.455], [5.199, 0.071, 7.604], [8.218, 5.172, 5.67], [0.951, 0.298, 5.95], [2.693, 2.35, 5.783], [10.4, 7.28, 5.67], [2.547, 5.174, 7.214], [3.906, 0.121, 8.582], [10.375, 8.343, 9.736], [8.208, 7.57, 8.57], [5.4, 6.366, 7.136], [3.919, 6.022, 5.086], [6.625, 0.3, 8.311], [1.715, 1.569, 8.112], [3.065, 1.661, 10.384], [4.995, 1.237, 6.478], [9.597, 8.398, 8.301], [3.162, 4.442, 8.541], [3.12, 7.67, 7.014], [1.366, 6.71, 5.269], [6.218, 3.253, 11.116], [5.215, 7.052, 21.093], [1.706, 10.566, 24.776], [1.707, 7.068, 24.78], [8.093, 7.078, 20.373], [3.956, 5.378, 20.663], [1.704, 3.566, 24.777], [6.524, 10.652, 19.464], [-0.037, 10.707, 20.862], [3.804, 1.772, 20.677], [2.59, 8.604, 19.018], [2.768, 3.618, 21.018], [10.295, 2.21, 18.975], [5.13, 1.789, 19.074], [4.111, 5.319, 22.767], [1.477, 10.523, 17.305], [9.36, 5.324, 22.766], [2.856, 8.817, 24.352], [5.289, 10.594, 21.136], [0.068, 8.682, 19.168], [9.364, 8.816, 22.767], [2.822, 10.467, 20.744], [2.853, 1.817, 24.349], [6.632, 1.819, 22.963], [1.374, 7.092, 19.597], [0.27, 10.566, 23.247], [5.521, 7.068, 23.251], [4.076, 8.768, 20.573], [9.011, 8.905, 20.446], [9.357, 1.823, 22.764], [1.386, 5.319, 22.962], [9.397, 10.57, 24.715], [9.395, 3.571, 24.716], [7.968, 3.768, 20.405], [9.399, 7.068, 24.722], [7.911, 10.662, 20.989], [10.048, 5.016, 18.914], [1.412, 10.378, 19.21], [9.027, 3.471, 17.923], [6.636, 5.32, 22.961], [4.138, 3.704, 14.176], [7.979, 9.414, 18.8], [2.222, 5.319, 19.072], [4.107, 1.818, 22.766], [6.958, 7.068, 24.78], [4.148, 10.569, 24.724], [4.993, 5.016, 19.008], [6.228, 3.49, 19.285], [8.102, 1.819, 24.348], [2.746, 7.07, 20.975], [4.148, 7.066, 24.72], [8.107, 8.817, 24.351], [1.391, 8.818, 22.961], [2.853, 5.316, 24.351], [6.954, 3.57, 24.778], [6.638, 8.817, 22.962], [5.517, 3.569, 23.25], [6.957, 10.567, 24.777], [9.106, 1.791, 20.64], [2.315, 1.907, 19.222], [5.519, 10.567, 23.252], [7.758, 1.819, 18.854], [-0.033, 3.562, 21.172], [0.268, 3.569, 23.248], [9.668, 3.298, 16.167], [8.105, 5.319, 24.35], [1.382, 1.818, 22.96], [1.301, 3.589, 19.677], [0.27, 7.069, 23.251], [5.288, 3.529, 21.13], [9.07, 5.446, 20.729], [4.113, 8.824, 22.77], [4.144, 3.568, 24.719], [6.671, 7.072, 17.826], [3.834, 8.308, 13.224], [2.37, 2.431, 16.26], [0.558, 5.063, 14.313], [0.077, 6.889, 21.113], [9.511, 10.646, 16.171], [4.082, 0.621, 13.118], [3.425, 8.796, 16.313], [7.21, 4.186, 17.62], [7.825, 8.468, 11.807], [5.196, 9.233, 18.941], [6.991, 4.182, 14.744]]}, "run_times": ["melt and quench of 2 cells with the learned potential PET-MAD, 64 runs (156 atoms): 2,062 to 5,764 s each on 4 vCPUs (AMD EPYC, Intel Xeon).", "r²SCAN relaxation, 125 runs (156 atoms): 145 to 1,074 s each on 16 vCPUs (AMD EPYC, Intel Xeon).", "HSE06 single point, 4 runs (156 atoms): 440 to 993 s each on 16 vCPUs (AMD EPYC, Intel Xeon)."]}